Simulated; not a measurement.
{"formula": "Ba2IrPtAl4", "space_group": "Amm2", "property": "optical response and colour of a metal", "method": {"name": "r²SCAN", "program": "dft", "known_error": "In our tests on 21 metals, its reflectance near 633 nm missed the measured one by 4 percentage points in the median, but by 19 to 28 in copper, TiN and AuAl₂, and in an earlier test by 38 in VN."}, "notes": ["The spectrum is that of independent particles, without local fields or spin–orbit coupling. The free electrons' damping isn't calculated, but taken as 0.1 eV. The transitions between bands are smeared by 0.1 eV, and their lifetimes, which would smooth peaks and dips, are left out.", "A reflectance is a flat surface's at normal incidence, and the colour is that of its mirror reflection in daylight. They and ε are means over polarisations. The film is free-standing and has that mean ε, and the sunlight is AM1.5G. The sphere is far smaller than the wavelength, and a value for a range is a mean over photon energy.", "The lowest plasmon is taken as the first energy at which ε₁ rises through zero with an ε₂ under 2, or under 5 if that zero is sharp. The strongest peak of energy loss can lie far higher. Over 8 eV ε₁ often grazes zero, so the plasmon can be many eV wide, and another zero could have counted. Its energy hasn't been tested against measurement."], "structure": {"cell": {"a": 7.35, "b": 4.277, "c": 12.36}, "sites": [["Ba", "2a", 0, 0, 0], ["Ba", "2b", 0.5, 0, 0.0841], ["Ir", "2a", 0, 0, 0.2597], ["Pt", "2b", 0.5, 0, 0.8204], ["Al", "4c", 0.1831, 0, 0.7352], ["Al", "4c", 0.3109, 0, 0.3484]], "relaxed_in": "r²SCAN", "starting_structure": "a calculated one from the Open Quantum Materials Database"}, "values": {"unscreened_plasma_energy_of_free_electrons_eV": 3.54, "least_unscreened_plasma_energy_over_polarisations_eV": 2.24, "polarisation_of_plasmon_and_onset": "along b", "lowest_plasmon_eV": 11.85, "interband_onset_eV": null, "reflectance_percent": {"450 nm": 35, "550 nm": 46, "633 nm": 51, "650 nm": 52}, "permittivity_at_633_nm": {"ε1": -2.6, "ε2": 8.6}, "interband_ε2": {"0.5 eV": 47, "0.75 eV": 39, "1 eV": 35, "1.25 eV": 23, "1.5 eV": 14, "2 eV": 8.5, "3 eV": 7.7, "5 eV": 5.6}, "plasmonic_quality_−ε1/ε2_at_633_nm": 0.3, "colour_CIELAB": {"L*": 73, "a*": 2, "b*": 12, "C*": 12}, "sunlight_absorbed_by_an_opaque_piece_percent": 45, "daylight_through_a_10_nm_film_percent": 45, "width_of_hyperbolic_range_eV": 0.0, "absorption_of_a_small_sphere_in_water_um2_per_um3": {"400 to 700 nm": 26, "700 to 1350 nm": 7.1}, "mean_interband_ε2_from_800_to_2500_nm": 31}, "ground_state": {"method": "r²SCAN", "program": "dft", "energy_above_hull_meV_per_atom": 0, "magnetic_order": "none"}, "notes_on_the_results": {"notes": ["The free electrons' plasma energy is 3.54 eV (3.7 along a, 4.3 along b and 2.2 along c). The plasmon is given for light polarised along b, where the crystal conducts best. That polarisation's ε₁ first rises through zero at 3.34 eV, but with an ε₂ of 6.4 that is too damped to count as a plasmon. The lowest zero that is sharp, or has little loss, is the plasmon at 11.85 eV.", "For light polarised along b, the ε₂ of the transitions between bands is already over 1 at 0.3 eV, the lowest energy that is looked at, so no onset is given. A clear window, in which it stays under 1 just above the plasmon, is looked for only where the plasmon lies under 5 eV.", "At 633 nm, by axis, ε is −2.0 + 9.1i along a, −9.0 + 7.0i along b and 3.1 + 9.6i along c. Depending on the polarisation, it reflects 46% along a, 70% along b and 37% along c, a contrast of 33 points.", "The absorption of a small sphere of it in water has no strong, clear peak between 0.5 and 5 eV, but rises to 67 μm² per μm³ by 5 eV. The sphere's plasmon needs ε₁ near −3.5 and a small ε₂.", "From 3.47 eV to 6.46 eV, ε₁ is negative for one polarisation and positive for another, and that is the widest of several such stretches. But to count as hyperbolic it has to be larger in size than ε₂ in both, and no such range is 0.05 eV wide. Within that stretch it comes nearest at 4.92 eV, where ε is −2.4 + 5.1i along a, 0.89 + 6.7i along b and 2.8 + 5.1i along c."]}, "run_times": {"this_property": ["r²SCAN single point with independent-particle optics (8 atoms, 300 k-points, 75 empty bands, k·p interpolation between the k-points): 31 min on 4 vCPUs (AMD EPYC)."]}}